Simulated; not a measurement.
{"reaction": "[Y(SiMe3)3]2 → 2 Y(SiMe3)3", "what": "Splitting the dimer of tris(trimethylsilyl)yttrium, in the gas", "ligands": {"SiMe3": "trimethylsilyl"}, "about": "Each species is calculated as one uncharged molecule in vacuum, in its lowest form found, whatever its form in a real solid, liquid or vapour. Molecules are chosen to fill series, and some have never been made.", "series": ["Splitting the dimer of M(SiMe3)3, in the gas", "Splitting the dimer of YZ3, in the gas"], "method": {"program": "The DFT code, in Gaussian basis sets, with all electrons and scalar relativity (X2C).", "structures": "Shapes, conformers and spins were searched with the learned potential OrbMol-v2. The lowest few of each spin were then relaxed in PBE0-D3(BJ), which also gave the harmonic vibrations. That used x2c-TZVPPall on C and H, and the energies' basis on other atoms.", "energies": "Single points on those structures, each with a search for lower electronic states, in x2c-TZVPPall (quadruple zeta from K on) with added diffuse functions, and with no counterpoise correction. Open shells are unrestricted, and so is a singlet where that lowers it. Each species has the spin that is lowest in ωB97M-V, which is the main method. ωB97M(2) is a double hybrid.", "thermal_terms": "An ideal gas at 1 bar, of rigid rotors with PBE0-D3(BJ)'s unscaled harmonic vibrations. The entropy of modes under about 100 cm⁻¹ is damped by Grimme's formula. Only one conformer counts, so entropies and free energies of floppy molecules are rough. All the methods share these terms, and the spin–orbit shift.", "charges_and_bond_orders": "Intrinsic charges and spin populations come from the DFT code's own form of intrinsic atomic orbitals, and bond orders are Wiberg–Mayer indices in similar orbitals.", "spin_orbit_coupling": "Its shift is that of self-consistent two-component PBE0, in a triple-zeta basis with spin–orbit core potentials on heavy atoms. A light degenerate radical has its first-order lowering instead, and a free F, Cl or Br atom has its hydride's shift plus that lowering (an atom's from the DFT code's built-in PBE atom)."}, "check_against_measurements": "This reaction counts as unchecked, as the check had too few cases like it. On 20 measured enthalpies of splitting dimers (halides of Li, Na, K, Al, Ga, In, Sn and Fe, and Al2Me6), ωB97M-V is off by a mean of 5 kJ/mol (3.1%), and passes the marks that were set beforehand.", "check_of_the_search": "Of 139 random reactions that were searched again, with 2.5 times the effort and other random starts, 0 of 263 species and 2 of 32 saddles came out over 4 kJ/mol lower. The largest fall in a barrier was 41 kJ/mol (13%). The reaction enthalpies moved by a mean of 0.1 kJ/mol (0.04%). That leaves out 1 whose repeat hadn't ended.", "products_less_reactants": {"enthalpy_at_298_K_kJ_per_mol": {"ωB97M-V": 378.4, "PBE0-D3(BJ)": 380.2, "r²SCAN-D4": 376.6, "ωB97M(2)": 380.7}, "agreement": "The 4 values agree on its sign. They span 4 kJ/mol, or 1% of ωB97M-V's.", "its_parts_kJ_per_mol": {"ωB97M-V electronic energy": 383.6, "spin–orbit shift": -0.1, "PBE0-D3(BJ) zero-point energy": -10.8, "heating to 298 K": 5.7}, "PBE0-D3(BJ)_entropy_at_298_K_J_per_mol_K": 277, "ωB97M-V_Gibbs_energy_at_1_bar_kJ_per_mol": {"298 K": 296, "500 K": 244, "700 K": 195}, "D3(BJ)_dispersion's_part_of_PBE0's_value_kJ_per_mol": 91.9}, "ceilings_on_the_rate": {"method": "A rough ceiling, as no path was searched: the equilibrium constant, times the rate at which the two products would rejoin if every collision of hard spheres 5 Å across did so, and at most kT/h. A barrier to rejoining, a change of spin or the need to line up makes the real rate lower, perhaps by powers of ten. It's the forward rate alone, in the high-pressure limit, so a small molecule at a reactor's pressure can be far slower, and a surface far faster. The rates aren't checked against measurements, and an error of 10 kJ/mol changes one 8-fold at 300 °C. The methods share their entropies, whose error can be tenfold too, and isn't in the spread.", "200 °C": {"log10_of_the_rate_per_s": {"ωB97M-V": -18.5, "PBE0-D3(BJ)": -18.7, "r²SCAN-D4": -18.3, "ωB97M(2)": -18.7}, "spread_across_methods_in_powers_of_ten": 0.4, "in_ωB97M-V": {"set_by": "the products' parting", "ΔH_kJ_per_mol": 376, "log10_of_the_prefactor_of_exp(−ΔH/RT)_per_s": 23.0}}, "300 °C": {"log10_of_the_rate_per_s": {"ωB97M-V": -11.4, "PBE0-D3(BJ)": -11.6, "r²SCAN-D4": -11.3, "ωB97M(2)": -11.6}, "spread_across_methods_in_powers_of_ten": 0.4, "in_ωB97M-V": {"set_by": "the products' parting", "ΔH_kJ_per_mol": 375, "log10_of_the_prefactor_of_exp(−ΔH/RT)_per_s": 22.7}}, "400 °C": {"log10_of_the_rate_per_s": {"ωB97M-V": -6.5, "PBE0-D3(BJ)": -6.6, "r²SCAN-D4": -6.4, "ωB97M(2)": -6.7}, "spread_across_methods_in_powers_of_ten": 0.3, "in_ωB97M-V": {"set_by": "the products' parting", "ΔH_kJ_per_mol": 373, "log10_of_the_prefactor_of_exp(−ΔH/RT)_per_s": 22.5}}}, "species": [{"species": "[Y(SiMe3)3]2", "name": "tris(trimethylsilyl)yttrium dimer", "formula": "C18H54Si6Y2", "spin": "singlet", "starts_relaxed": {"by the learned potential": 88, "by DFT, until clearly higher": 4}, "in_PBE0-D3(BJ)": {"bonds_to_the_centre": [{"ligand": "SiMe3", "count": 2, "binds": "bridging", "distances_Å": {"Y–Si": [2.956, 3.055]}, "sum_of_those_bonds'_orders": 0.85, "ligand's_intrinsic_charge_e": -0.16}, {"ligand": "SiMe3", "count": 2, "binds": "bridging", "distances_Å": {"Y–Si": [2.94, 3.131]}, "sum_of_those_bonds'_orders": 0.83, "ligand's_intrinsic_charge_e": -0.18}, {"ligand": "SiMe3", "count": 2, "distances_Å": {"Y–Si": 2.91}, "bond_order": 0.74, "relaxed_force_constant_N_per_m": 79, "ligand's_intrinsic_charge_e": -0.34}], "angles_degrees": {"Si–Y–Si": [74, 75, 76, 78, 114, 115, 121, 123, 125]}, "distance_between_the_centres_Å": 3.026, "bond_order_between_the_centres": 0.35, "centre's_charge_e": {"intrinsic": 0.68, "Bader": 1.69}, "dipole_moment_D": 0.22, "highest_filled_level_eV": -5.16, "orbital_gap_eV": 3.36, "zero_point_energy_kJ_per_mol": 1749.0, "entropy_at_298_K_J_per_mol_K": 1189, "strongest_harmonic_infrared_bands_[cm⁻¹,km/mol]": [[824, 179], [829, 181], [845, 795], [854, 331], [3023, 176]], "atoms_Å": "Y 0.000 0.000 0.000; C 1.295 2.503 -3.180; Si 0.644 2.545 -1.360; C 2.009 3.288 -0.263; C -0.609 3.962 -1.459; H 2.108 1.789 -3.390; H 0.514 2.368 -3.947; H 1.721 3.484 -3.398; H 1.519 3.729 0.610; H 2.748 2.578 0.104; H 2.539 4.094 -0.780; H -1.172 4.075 -0.531; H -0.070 4.898 -1.634; H -1.323 3.827 -2.270; C 0.171 -2.757 -3.229; Si -0.176 -2.611 -1.340; C -1.844 -3.474 -1.067; C 0.991 -3.822 -0.455; H 1.166 -2.409 -3.549; H -0.580 -2.278 -3.876; H 0.144 -3.812 -3.514; H -2.708 -2.928 -1.438; H -1.986 -3.626 0.007; H -1.838 -4.463 -1.534; H 0.591 -3.994 0.548; H 2.018 -3.483 -0.343; H 1.005 -4.788 -0.969; C 4.145 0.815 -1.675; Si 2.780 -0.467 -1.361; C 3.641 -2.048 -1.969; C 2.633 -0.594 0.556; H 3.865 1.843 -1.459; H 4.435 0.766 -2.728; H 5.033 0.572 -1.084; H 3.010 -2.932 -2.020; H 4.016 -1.854 -2.978; H 4.506 -2.281 -1.341; H 3.611 -0.848 0.970; H 1.963 -1.389 0.921; H 2.353 0.343 1.061; Y 0.381 -0.018 -3.002; C -2.688 -0.083 -0.065; Si -2.350 0.315 -1.927; C -3.370 -0.892 -2.986; C -3.308 1.936 -2.129; H -2.288 -1.039 0.309; H -2.389 0.713 0.636; H -3.769 -0.164 0.063; H -3.541 -0.410 -3.953; H -4.352 -1.080 -2.539; H -2.898 -1.852 -3.182; H -4.378 1.730 -2.029; H -3.150 2.384 -3.111; H -3.035 2.675 -1.376; C -1.886 0.623 3.650; Si -0.304 -0.109 2.892; C 1.122 0.566 3.953; C -0.383 -1.976 3.289; H -1.927 1.708 3.523; H -1.938 0.412 4.723; H -2.783 0.203 3.186; H 1.227 1.648 3.838; H 0.950 0.360 5.014; H 2.077 0.112 3.677; H -0.511 -2.140 4.364; H -1.220 -2.463 2.781; H 0.531 -2.494 2.986; C 2.555 -0.789 -6.148; Si 0.779 -0.141 -5.885; C 0.703 1.495 -6.849; C -0.340 -1.342 -6.845; H 2.692 -1.783 -5.714; H 2.789 -0.862 -7.216; H 3.297 -0.127 -5.694; H 0.955 1.339 -7.903; H 1.404 2.230 -6.446; H -0.296 1.938 -6.811; H -0.054 -1.381 -7.901; H -1.389 -1.037 -6.796; H -0.274 -2.358 -6.447"}}, {"species": "Y(SiMe3)3", "name": "tris(trimethylsilyl)yttrium", "formula": "C9H27Si3Y", "spin": "singlet", "starts_relaxed": {"by the learned potential": 32, "by DFT, until clearly higher": 2}, "in_PBE0-D3(BJ)": {"bonds_to_the_centre": [{"ligand": "SiMe3", "count": 3, "distances_Å": {"Y–Si": 2.883}, "bond_order": 0.84, "relaxed_force_constant_N_per_m": 83, "ligand's_intrinsic_charge_e": -0.32}], "angles_degrees": {"Si–Y–Si": [101, 103]}, "centre's_charge_e": {"intrinsic": 0.95, "Bader": 1.61}, "dipole_moment_D": 4.79, "highest_filled_level_eV": -5.42, "orbital_gap_eV": 3.4, "zero_point_energy_kJ_per_mol": 869.1, "entropy_at_298_K_J_per_mol_K": 733, "strongest_harmonic_infrared_bands_[cm⁻¹,km/mol]": [[846, 737], [1256, 104], [3027, 195], [3106, 134], [3119, 85]], "atoms_Å": "Y 0.000 0.000 0.000; C -3.076 2.282 -1.176; Si -2.127 0.757 -1.793; C -3.377 -0.674 -1.803; C -1.697 1.086 -3.612; H -2.461 3.184 -1.218; H -3.407 2.156 -0.142; H -3.965 2.457 -1.791; H -2.938 -1.587 -2.211; H -3.738 -0.902 -0.797; H -4.245 -0.416 -2.418; H -2.606 1.282 -4.190; H -1.040 1.952 -3.724; H -1.196 0.227 -4.065; C -3.088 -0.417 2.317; Si -1.314 0.219 2.557; C -1.487 1.966 3.283; C -0.549 -0.865 3.915; H -3.104 -1.443 1.943; H -3.645 0.203 1.611; H -3.626 -0.401 3.271; H -0.517 2.398 3.540; H -2.094 1.945 4.194; H -1.976 2.641 2.576; H -1.172 -0.850 4.815; H 0.450 -0.522 4.195; H -0.462 -1.905 3.590; C -1.362 -3.616 0.351; Si 0.201 -2.848 -0.407; C 0.194 -3.333 -2.243; C 1.665 -3.761 0.384; H -1.408 -3.450 1.430; H -1.377 -4.697 0.178; H -2.271 -3.196 -0.088; H -0.642 -2.874 -2.777; H 0.103 -4.419 -2.353; H 1.115 -3.025 -2.744; H 1.571 -4.841 0.230; H 2.620 -3.447 -0.045; H 1.711 -3.584 1.462"}}], "notes_on_the_results": {"remarks": ["The dimer is bridged by 4 SiMe3."]}, "run_times": ["search over shapes, conformers and spins, with the learned potential OrbMol-v2, 2 runs (40 to 80 atoms): 236 to 2,310 s each on 4 vCPUs (AMD EPYC).", "PBE0-D3(BJ) relaxations and vibrations, in the DFT code (80 atoms): 323 s on one H200.", "single points in four functionals, with PBE0's charges and bond orders, in the DFT code (80 atoms): 66 s on one H200.", "PBE0-D3(BJ) relaxations and vibrations, in the DFT code (40 atoms): 1,013 s on 16 vCPUs (AMD EPYC).", "single points in four functionals, with PBE0's charges and bond orders, in the DFT code (40 atoms): 639 s on 16 vCPUs (AMD EPYC).", "PBE0 single points without and with spin–orbit coupling, in the DFT code (80 atoms): 131 s on 32 vCPUs (AMD EPYC).", "PBE0 single points without and with spin–orbit coupling, in the DFT code (40 atoms): 70 s on 16 vCPUs (AMD EPYC)."]}